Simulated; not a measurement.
{"formula": "CsFe(SO4)2", "space_group": "P-3m1", "property": "band gap", "method": {"name": "HSE06, without phonons or spin–orbit coupling", "program": "dft", "known_error": "In our tests on 44 magnetic insulators of 3d metals, HSE06 missed the measured gap, mostly an edge of absorption, by 0.7 eV on average, and was usually too wide."}, "notes": ["Whether the gap is direct is judged in the zone of the magnetic cell, which is twice as large as the crystal's primitive cell and folds its bands.", "Excitations within a partly filled d shell can absorb light far below this gap.", "The remaining notes are on the crystal's structure and ground state.", "r²SCAN+U can choose the wrong magnetic order, or give one to a crystal that really has none."], "caution": "The crystal's structure or ground state is in some doubt; see the notes after the results.", "structure": {"cell": {"a": 5.165, "c": 8.5}, "sites": [["Cs", "1a", 0, 0, 0], ["Fe", "1b", 0, 0, 0.5], ["S", "2d", "1/3", "2/3", 0.3003], ["O", "2d", "1/3", "2/3", 0.1296], ["O", "6i", 0.1775, 0.8225, 0.3588]], "relaxed_in": "r²SCAN+U (U = 2.5 eV on Fe)", "starting_structure": "a calculated one from the Materials Cloud three-dimensional crystals database, as copied in the data set Massive Atomic Diversity"}, "values": {"band_gap_eV": 3.32, "gap_type": "direct", "least_direct_gap_eV": 3.32, "sizes_of_the_largest_moments_within_atomic_spheres_μB": {"Fe": 4.12}}, "ground_state": {"method": "r²SCAN+U", "program": "dft", "energy_above_hull_meV_per_atom": 28, "band_gap_eV": 2.2, "magnetic_order": "antiferromagnetic"}, "notes_on_the_results": {"notes": ["The remaining notes are on the crystal's structure and ground state.", "The crystal lies 28 meV per atom above another structure of this formula, one from the Materials Project in space group P-3.", "A non-collinear magnetic order, of which none was calculated, is likely to be lower."]}, "run_times": {"this_property": ["HSE06 single point with band energies (24 atoms, 24 k-points, bands at 5 k-points, spin-polarised): 59 s on 16 vCPUs (AMD EPYC)."]}}